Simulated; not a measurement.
{"formula": "CaCe2Br6", "space_group": "C2/m", "property": "effective masses", "method": {"name": "r²SCAN+rVV10 without spin–orbit coupling or phonons, as the bare bands' conductivity masses, averaged over each edge's carriers at 300 K", "program": "The DFT code and BoltzTraP2 26.3.1"}, "notes": ["A carrier's mass is the harmonic mean over directions.", "The distance to the next band is the least at one k-point, among the states within 0.1 eV of the edge.", "A density-of-states mass is that of one band with both spins which would hold as many carriers.", "The moments are held in their order, which a real crystal may have lost at 300 K. Another order, even of nearly the same energy, can halve or double a heavy mass.", "Values are capped at 50 mₑ. A heavier mass is only rough, and the interpolation's noise can make it far too light.", "Coordinates of k are in the reciprocal axes of the conventional cell.", "The remaining notes are on the crystal's structure and ground state.", "r²SCAN leaves the 4f electron of trivalent Ce at the Fermi level, which can make an insulator a metal. A partly filled 4f shell has several states in r²SCAN, and a calculation can end in one that is up to 0.1 eV per atom above the lowest.", "Beside the open 4f shell of trivalent Ce, Eu or Yb, the gap in r²SCAN+rVV10 usually opens at the 4f levels, and was 4 to 8 times too narrow in our tests on five oxides.", "r²SCAN+rVV10 can choose the wrong magnetic order, or give one to a crystal that really has none."], "caution": "Some of these results are doubtful; see the notes after them.", "structure": {"cell": {"a": 15.195, "b": 4.108, "c": 9.813, "beta": 103.46}, "sites": [["Ca", "2a", 0, 0, 0], ["Ce", "4i", 0.3212, 0, 0.6417], ["Br", "4i", 0.0274, 0, 0.3027], ["Br", "4i", 0.3199, 0, 0.333], ["Br", "4i", 0.3634, 0, 0.9639]], "relaxed_in": "r²SCAN+rVV10", "starting_structure": "a calculated one from the Alexandria database"}, "values": {"electron_mass_mₑ": 27, "electron_masses_by_direction_mₑ": {"along b": 13, "at 25° from [101]": 33, "along [10−1]": "over 50"}, "electron_mass_within_layers_mₑ": 19, "electron_density_of_states_mass_mₑ": 18, "effective_density_of_conduction_states_at_300_K_per_cm3": 1.9e+21, "conduction_bottom_at": "near k = (0.94, 0.31, −0.46)", "distance_to_the_next_conduction_band_of_its_spin_eV": 0.0, "distance_to_the_conduction_bottom_of_the_other_spin_eV": 0.08, "hole_mass_mₑ": 4.3, "hole_masses_by_direction_mₑ": {"along b": 2.9, "at 3° from a": 3.4, "at 3° from the normal to the ab plane": 17}, "hole_mass_within_layers_mₑ": 4.5, "hole_density_of_states_mass_mₑ": 3.1, "effective_density_of_valence_states_at_300_K_per_cm3": 1.4e+20, "valence_top_at": "zone-boundary point k = (1, 0, −0.5)", "distance_to_the_next_valence_band_of_its_spin_eV": 0.04, "distance_to_the_valence_top_of_the_other_spin_eV": "over 3"}, "ground_state": {"method": "r²SCAN+rVV10", "program": "dft", "energy_above_hull_meV_per_atom": 31, "magnetic_order": "ferromagnetic", "kind_of_order_is_decided_in_this_method": false}, "notes_on_the_results": {"notes": ["Electrons, whose edge lies at a point near k = (0.94, 0.31, −0.46): 12.8 mₑ along b, 33.4 at 25° from [101] and 410 along [10−1], with a harmonic mean of 27.2. Within the layers the mass runs from 12.8 mₑ along b to 33.4 at 24° from [101], with a harmonic mean of 18.6. Their density-of-states mass, that of one band with both spins which would hold as many carriers as all their valleys do, is 17.8 mₑ. At the edge's own wavevector, the next band of its spin lies 0.03 eV higher. Among the states within 0.1 eV of the edge, that vertical distance falls to zero. The other spin's edge lies about 0.08 eV higher.", "Holes, whose edge lies at the zone-boundary point k = (1, 0, −0.5): 2.91 mₑ along b, 3.40 at 3° from a and 17.1 at 3° from the normal to the ab plane, with a harmonic mean of 4.31. Within the layers the mass runs from 2.91 mₑ along b to 9.57 at 24° from [101], with a harmonic mean of 4.47. Their density-of-states mass, that of one band with both spins which would hold as many carriers as all their valleys do, is 3.12 mₑ. At the edge's own wavevector, the next band of its spin lies 0.27 eV lower. Among the states within 0.1 eV of the edge, that vertical distance falls to about 0.04 eV. The other spin's edge lies about 3.67 eV lower.", "HSE06 puts the conduction bottom at zone-boundary point k = (1, 0, 0), so the electrons' masses may differ from these.", "The gap of these bands, 0.47 eV, is well under HSE06's, 0.82, so their edges may be other states than the real ones, or have other shapes.", "The conduction band may be cerium's 4f, which r²SCAN misplaces.", "The remaining notes are on the crystal's structure and ground state.", "The magnetic order is undecided, since the states that were compared may fill their orbitals differently."], "on_the_method": {"known_error": "We have no test on magnets or on bands as narrow as its electrons' and holes', whose masses depend strongly on the functional, and whose real carriers often hop as small polarons."}}, "run_times": {"this_property": ["r²SCAN+rVV10 single point with band energies, 6 runs (9 atoms, 120 k-points, spin-polarised): from 3.1 min (bands at 2 k-points) to 4.8 min (bands at 248 k-points) on 16 vCPUs (Intel Xeon), summing to 25 min.", "BoltzTraP2, band interpolation and Boltzmann transport (9 atoms, 12 bands, 560 irreducible k-points): 8 s on 4 vCPUs (AMD EPYC).", "Together these used 6.7 vCPU-hours."]}}